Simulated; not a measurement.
{"case": "N in place of As at the interface of In₀.₂₅Ga₀.₇₅As on GaAs(001)", "method": "The results below are calculated by density functional theory, and not measured. Each follows the name of its functional. The learned potential PET-MAD relaxed 72 starting structures. From its lowest, r²SCAN in our DFT code (PAW, 500 eV, Gaussian smearing of 0.1 eV) relaxed 6 to 0.02 eV/Å on a shifted 3×3 k-mesh, and gave the listed sites' values on 5×5. The cell keeps the clean superlattice's size. HSE06, also in our DFT code, ran on the whole cell at r²SCAN's structures. Its value is its difference from r²SCAN on 2×2, added to r²SCAN's. Taking that on 2×2 with another shift instead moves the energies and shifts that are given by up to 0.01 eV. Band edges are the bulk crystal's in the same functional, placed in the cell by the potential at its atoms. For the lower density, only each region's lowest site, and any undistorted rival of a distorted one, were relaxed again by r²SCAN in a wider cell, with spin where they had it and values on 3×3. The meshes leave a change of under about 0.03 eV between the densities unresolved. A site has spin only where a moment is given. Nothing has spin–orbit coupling.", "check_against_measurements": "Eight partition energies, of B, P and As between Si or Ge and SiGe and of Be and Zn at junctions on GaAs and InP, were compared with values worked out from measured concentrations, after scaling to the measured alloy where that differed. r²SCAN had the preferred side right in all eight and missed them by 0.05 eV (root mean square), and HSE06 by 0.07 eV, against 0.12 eV for guessing no preference. Arsenic was tested only against Ge, and the values on Si are means over two ordered alloys, of which that with 25% Ge gave P no preference. No measurement tested the segregation energies to the interface itself, the shifts, the offsets, any interstitial, any other dopant or host, or any other sort of junction.", "numerical_checks": "In 13 cases at such junctions, r²SCAN single points in VASP came within 0.02 eV of our DFT code's for one segregation energy each and any shift, and a finer k-mesh moved those by up to 0.02 eV. A longer search found no lower site for that energy. In eight more, with Li, Na, Cu, Br, Tl, Pb, Sc and Cd, r²SCAN in VASP came within 0.03 eV.", "limits": "This is one ordered interface at 0 K, with one dopant atom in each cell. It has no steps, dislocations, vacancies, clusters or second phases, which can dominate a real sample, and nothing tests whether so much of the dopant would dissolve.", "interface": "Calculated figures here are r²SCAN's, unless another method is named. The cell is a coherent (001) superlattice of 28 Å of GaAs and 29 Å of In₀.₂₅Ga₀.₇₅As, in the zinc-blende structure, at r²SCAN's lattice constant of GaAs (a = 5.667 Å). The In₀.₂₅Ga₀.₇₅As is compressed by 2.0% in the plane. The In₀.₂₅Ga₀.₇₅As is an ordered stand-in for the random alloy, in which every As has one In and three Ga neighbours. Its cation planes are alternately half In and pure Ga, and the boundary is taken at the plane of Ga before the first with In. The atoms and the period were relaxed in r²SCAN from the ideal lattice's sites. No intermixed or stepped interface was tried, and there are no dislocations.", "definitions": "The segregation energy is that of the cell with N on the lowest site found at the interface, less that with it on the lowest found in one side's interior, both in place of As. It is negative where the dopant prefers the interface, which reaches from about 4.5 Å under the boundary to 3.7 Å over it. The boundary is the height at which GaAs, below, meets In₀.₂₅Ga₀.₇₅As. The energies in sites count from that lowest site at the interface. Every cell is neutral and has one dopant, so in an interior too the dopants form a sheet. Its carriers can pass to the other side, 1 to 2 nm away, so that reference isn't a bulk crystal's at a set Fermi level. The shift is the rise that the dopant gives to the bands of In₀.₂₅Ga₀.₇₅As against those of GaAs, from the electrostatic potential at each side's deep atoms, followed along its slope to the boundary. Only one of the cell's two interfaces is doped. An offset is the edge of In₀.₂₅Ga₀.₇₅As less that of GaAs. It wasn't tried in place of Ga or In or as an interstitial, where it may lie lower.", "dopant_density_in_1e14_per_cm2": 1.56, "segregation_energy_eV": {"from the interior of GaAs": {"r2SCAN": -0.17, "HSE06": -0.15}, "from the interior of In₀.₂₅Ga₀.₇₅As": {"r2SCAN": 0.0, "HSE06": 0.0}}, "band_offset_shift_eV": {"r2SCAN": 0.04, "HSE06": 0.04}, "lowest_site_at_the_interface": {"relaxed_in": "r2SCAN", "place": "the first atomic layer of In₀.₂₅Ga₀.₇₅As", "sort": "in place of As", "height_over_the_boundary_A": 1.4, "neighbours": "3 Ga at 2.05 to 2.06 Å and 1 In at 2.27 Å", "replaces_atom": 81}, "partition_energy_eV": {"inside In₀.₂₅Ga₀.₇₅As less inside GaAs": {"r2SCAN": -0.17, "HSE06": -0.15}}, "band_offsets_eV": {"r2SCAN": {"clean": {"valence": 0.11, "conduction": -0.23}, "doped": {"valence": 0.15, "conduction": -0.19}}, "HSE06": {"clean": {"valence": 0.12, "conduction": -0.25}, "doped": {"valence": 0.16, "conduction": -0.21}}}, "at_a_lower_density_in_r2SCAN": {"dopant_density_in_1e14_per_cm2": 0.78, "segregation_energy_eV": {"from the interior of GaAs": -0.19, "from the interior of In₀.₂₅Ga₀.₇₅As": 0.01}, "band_offset_shift_eV": 0.01, "neighbours_at_the_interface": "3 Ga at 2.05 Å and 1 In at 2.26 Å"}, "sites": [{"relaxed_in": "r2SCAN", "place": "the interior of GaAs", "sort": "in place of As", "height_over_the_boundary_A": -15.6, "neighbours": "4 Ga at 2.08 Å", "replaces_atom": 33, "counts_as_the_interface": false, "energy_eV": {"r2SCAN": 0.17, "HSE06": 0.15}}, {"relaxed_in": "r2SCAN", "place": "the eighth atomic layer of GaAs", "sort": "in place of As", "height_over_the_boundary_A": -9.9, "neighbours": "4 Ga at 2.08 Å", "replaces_atom": 49, "counts_as_the_interface": false, "energy_eV": {"r2SCAN": 0.17}}, {"relaxed_in": "r2SCAN", "place": "the fourth atomic layer of GaAs", "sort": "in place of As", "height_over_the_boundary_A": -4.3, "neighbours": "4 Ga at 2.07 to 2.09 Å", "replaces_atom": 65, "counts_as_the_interface": true, "energy_eV": {"r2SCAN": 0.17}, "band_offset_shift_eV": {"r2SCAN": -0.02}}, {"relaxed_in": "r2SCAN", "place": "the second atomic layer of GaAs", "sort": "in place of As", "height_over_the_boundary_A": -1.4, "neighbours": "4 Ga at 2.07 to 2.09 Å", "replaces_atom": 73, "counts_as_the_interface": true, "energy_eV": {"r2SCAN": 0.17}, "band_offset_shift_eV": {"r2SCAN": 0.0}}, {"relaxed_in": "r2SCAN", "place": "the first atomic layer of In₀.₂₅Ga₀.₇₅As", "sort": "in place of As", "height_over_the_boundary_A": 1.4, "neighbours": "3 Ga at 2.05 to 2.06 Å and 1 In at 2.27 Å", "replaces_atom": 81, "counts_as_the_interface": true, "energy_eV": {"r2SCAN": 0.0, "HSE06": 0.0}, "band_offset_shift_eV": {"r2SCAN": 0.04, "HSE06": 0.04}}, {"relaxed_in": "r2SCAN", "place": "the interior of In₀.₂₅Ga₀.₇₅As", "sort": "in place of As", "height_over_the_boundary_A": 13.2, "neighbours": "3 Ga at 2.05 to 2.06 Å and 1 In at 2.27 Å", "replaces_atom": 113, "counts_as_the_interface": false, "energy_eV": {"r2SCAN": 0.0, "HSE06": 0.0}}], "change_in_an_electrons_potential_energy": {"about": "In r²SCAN, with the dopant on that lowest site: the median over the other atoms in slices of 4 Å, against the deep atoms of GaAs.", "height_over_the_boundary_A": [-26, -22, -18, -14, -10, -6, -2, 1, 6, 10, 14, 18, 22, 26, 29], "eV": [0.01, 0.0, 0.0, 0.0, 0.0, 0.0, 0.02, 0.12, 0.04, 0.02, 0.02, 0.02, 0.01, 0.01, 0.01]}, "structures": {"about": "Cartesian positions in Å, both relaxed in r²SCAN. The doped one has the lowest site at the interface, and began from PET-MAD's relaxed structure. Atoms count from 1.", "cell": [[8.0147, 0.0, 0.0], [0.0, 8.0147, 0.0], [0.0, 0.0, 57.7388]], "boundary_z": 27.62, "clean": ["As 4.007 2.028 0.699", "As -0.001 6.035 0.699", "As 4.007 5.987 0.699", "As -0.001 1.980 0.699", "Ga -0.001 0.000 2.137", "Ga 4.007 4.008 2.137", "Ga 4.007 0.000 2.095", "Ga -0.001 4.007 2.095", "As 2.012 0.000 3.533", "As 6.020 4.007 3.533", "As 6.001 0.000 3.533", "As 1.994 4.007 3.533", "Ga 2.003 2.004 4.950", "Ga 6.010 6.011 4.950", "Ga 2.003 6.011 4.950", "Ga 6.011 2.004 4.950", "As 4.007 2.006 6.367", "As 0.000 6.014 6.367", "As 4.007 6.008 6.367", "As 0.000 2.001 6.367", "Ga 0.000 0.000 7.786", "Ga 4.007 4.007 7.786", "Ga 4.007 0.000 7.781", "Ga -0.001 4.007 7.781", "As 2.004 0.000 9.200", "As 6.011 4.007 9.201", "As 6.010 0.000 9.201", "As 2.002 4.007 9.201", "Ga 2.003 2.003 10.618", "Ga 6.010 6.011 10.617", "Ga 2.003 6.011 10.617", "Ga 6.011 2.004 10.618", "As 4.007 2.003 12.034", "As 0.000 6.011 12.034", "As 4.007 6.010 12.034", "As 0.000 2.003 12.034", "Ga 0.000 0.000 13.451", "Ga 4.007 4.007 13.451", "Ga 4.007 -0.001 13.451", "Ga 0.000 4.007 13.451", "As 2.003 -0.001 14.868", "As 6.010 4.007 14.868", "As 6.011 0.000 14.868", "As 2.004 4.007 14.868", "Ga 2.003 2.003 16.285", "Ga 6.011 6.011 16.285", "Ga 2.003 6.010 16.285", "Ga 6.011 2.003 16.285", "As 4.007 2.002 17.702", "As 0.000 6.009 17.702", "As 4.007 6.011 17.702", "As 0.000 2.004 17.702", "Ga 0.000 -0.001 19.116", "Ga 4.007 4.007 19.117", "Ga 4.007 -0.001 19.121", "Ga 0.000 4.006 19.121", "As 2.001 -0.001 20.536", "As 6.008 4.007 20.536", "As 6.013 -0.001 20.536", "As 2.006 4.006 20.536", "Ga 2.003 2.003 21.953", "Ga 6.011 6.010 21.953", "Ga 2.003 6.010 21.952", "Ga 6.010 2.003 21.953", "As 4.007 1.994 23.369", "As -0.001 6.001 23.369", "As 4.007 6.020 23.369", "As -0.001 2.012 23.369", "Ga -0.001 -0.001 24.765", "Ga 4.007 4.007 24.765", "Ga 4.006 0.000 24.808", "Ga -0.001 4.007 24.808", "As 1.979 0.000 26.203", "As 5.986 4.007 26.203", "As 6.034 -0.001 26.203", "As 2.027 4.007 26.203", "Ga 2.003 2.003 27.622", "Ga 6.010 6.011 27.622", "Ga 2.002 6.011 27.622", "Ga 6.010 2.003 27.622", "As 4.006 1.900 29.031", "As -0.001 5.907 29.031", "As 4.006 6.116 29.031", "As -0.001 2.108 29.031", "In -0.002 0.000 30.529", "In 4.005 4.008 30.529", "Ga 4.006 0.001 30.583", "Ga -0.002 4.008 30.583", "As 2.067 0.001 32.084", "As 6.074 4.008 32.084", "As 5.945 0.001 32.084", "As 1.937 4.008 32.084", "Ga 2.002 2.005 33.498", "Ga 6.009 6.012 33.498", "Ga 2.002 6.012 33.497", "Ga 6.009 2.004 33.498", "As 4.006 1.923 34.911", "As -0.002 5.930 34.911", "As 4.005 6.093 34.911", "As -0.002 2.086 34.911", "In -0.001 0.001 36.434", "In 4.006 4.009 36.435", "Ga 4.006 0.001 36.441", "Ga -0.002 4.008 36.442", "As 2.079 0.001 37.966", "As 6.086 4.008 37.966", "As 5.934 0.001 37.965", "As 1.926 4.008 37.966", "Ga 2.003 2.005 39.379", "Ga 6.010 6.012 39.380", "Ga 2.002 6.012 39.379", "Ga 6.010 2.004 39.379", "As 4.006 1.927 40.793", "As -0.001 5.934 40.793", "As 4.006 6.090 40.793", "As -0.001 2.083 40.793", "In 0.000 0.001 42.320", "In 4.008 4.008 42.320", "Ga 4.007 0.001 42.320", "Ga 0.000 4.008 42.320", "As 2.081 0.001 43.848", "As 6.089 4.008 43.848", "As 5.933 0.001 43.847", "As 1.925 4.008 43.847", "Ga 2.003 2.005 45.261", "Ga 6.011 6.012 45.262", "Ga 2.003 6.012 45.261", "Ga 6.010 2.004 45.261", "As 4.007 1.928 46.675", "As 0.000 5.936 46.675", "As 4.007 6.088 46.675", "As 0.000 2.080 46.675", "In 0.000 0.001 48.206", "In 4.008 4.008 48.207", "Ga 4.007 0.001 48.199", "Ga 0.000 4.008 48.199", "As 2.085 0.001 49.730", "As 6.093 4.008 49.730", "As 5.930 0.000 49.729", "As 1.923 4.008 49.730", "Ga 2.004 2.004 51.143", "Ga 6.011 6.012 51.143", "Ga 2.004 6.011 51.143", "Ga 6.011 2.004 51.143", "As 4.007 1.939 52.557", "As 0.000 5.947 52.557", "As 4.007 6.076 52.557", "As 0.000 2.068 52.557", "In 0.000 0.000 54.111", "In 4.007 4.007 54.112", "Ga 4.007 0.000 54.058", "Ga 0.000 4.007 54.058", "As 2.108 0.000 55.610", "As 6.115 4.007 55.610", "As 5.906 0.000 55.609", "As 1.899 4.008 55.610", "Ga 2.003 2.004 57.019", "Ga 6.011 6.011 57.019", "Ga 2.003 6.011 57.019", "Ga 6.010 2.004 57.019"], "doped": ["As 4.006 2.028 0.698", "As -0.001 6.036 0.698", "As 4.006 5.989 0.698", "As -0.001 1.981 0.698", "Ga -0.001 0.001 2.143", "Ga 4.006 4.008 2.143", "Ga 4.006 0.000 2.101", "Ga -0.001 4.008 2.101", "As 2.012 -0.001 3.547", "As 6.019 4.006 3.547", "As 6.000 -0.001 3.547", "As 1.993 4.006 3.547", "Ga 2.003 2.002 4.972", "Ga 6.010 6.009 4.971", "Ga 2.002 6.009 4.971", "Ga 6.009 2.002 4.972", "As 4.006 2.003 6.397", "As -0.001 6.010 6.396", "As 4.006 6.005 6.396", "As -0.001 1.998 6.396", "Ga -0.002 -0.004 7.822", "Ga 4.006 4.004 7.823", "Ga 4.006 -0.004 7.819", "Ga -0.001 4.004 7.818", "As 2.003 -0.006 9.245", "As 6.011 4.002 9.245", "As 6.009 -0.006 9.245", "As 2.001 4.002 9.245", "Ga 2.002 1.998 10.668", "Ga 6.011 6.005 10.671", "Ga 2.001 6.005 10.671", "Ga 6.010 1.998 10.668", "As 4.006 1.996 12.091", "As -0.002 6.003 12.098", "As 4.006 6.003 12.093", "As -0.002 1.996 12.094", "Ga -0.002 -0.006 13.521", "Ga 4.006 3.998 13.516", "Ga 4.006 -0.007 13.516", "Ga -0.002 3.997 13.521", "As 2.005 -0.008 14.943", "As 6.006 3.995 14.943", "As 6.007 -0.007 14.943", "As 2.005 3.995 14.943", "Ga 2.008 1.993 16.373", "Ga 6.007 6.001 16.362", "Ga 2.004 6.001 16.362", "Ga 6.003 1.993 16.373", "As 4.005 1.990 17.812", "As -0.002 5.998 17.780", "As 4.006 6.000 17.790", "As -0.002 1.992 17.787", "Ga -0.002 -0.016 19.202", "Ga 4.005 4.007 19.226", "Ga 4.005 -0.025 19.232", "Ga -0.002 3.997 19.206", "As 1.985 -0.027 20.642", "As 6.020 4.003 20.641", "As 6.025 -0.027 20.642", "As 1.991 4.003 20.640", "Ga 1.999 1.988 22.042", "Ga 6.042 5.994 22.090", "Ga 1.969 5.994 22.090", "Ga 6.011 1.988 22.042", "As 4.005 1.978 23.444", "As -0.002 5.983 23.592", "As 4.005 6.000 23.455", "As -0.002 1.999 23.467", "Ga 0.000 0.054 24.946", "Ga 4.006 3.989 24.842", "Ga 4.006 -0.019 24.876", "Ga -0.001 3.916 24.999", "As 2.036 0.024 26.333", "As 5.927 3.926 26.343", "As 5.977 0.024 26.332", "As 2.085 3.926 26.343", "Ga 2.300 1.959 27.863", "Ga 5.992 5.987 27.654", "Ga 2.019 5.987 27.654", "Ga 5.715 1.959 27.862", "N 4.007 1.883 29.018", "As -0.002 5.903 29.035", "As 4.006 6.111 29.051", "As 0.000 2.097 29.001", "In 0.000 0.016 30.510", "In 4.007 3.759 30.301", "Ga 4.006 0.279 30.294", "Ga 0.000 3.973 30.540", "As 2.140 0.076 31.936", "As 6.024 3.976 31.952", "As 5.874 0.076 31.935", "As 1.990 3.976 31.953", "Ga 2.008 2.017 33.416", "Ga 5.938 6.038 33.309", "Ga 2.076 6.038 33.311", "Ga 6.007 2.017 33.416", "As 4.008 1.938 34.834", "As 0.000 5.946 34.680", "As 4.008 6.110 34.813", "As 0.000 2.095 34.815", "In 0.001 -0.027 36.290", "In 4.009 4.027 36.343", "Ga 4.009 0.016 36.351", "Ga 0.001 4.053 36.295", "As 2.066 0.005 37.857", "As 6.103 4.037 37.854", "As 5.951 0.005 37.857", "As 1.914 4.037 37.854", "Ga 1.991 2.021 39.265", "Ga 6.016 6.027 39.288", "Ga 2.001 6.027 39.288", "Ga 6.026 2.021 39.265", "As 4.009 1.940 40.677", "As 0.001 5.948 40.712", "As 4.009 6.101 40.702", "As 0.001 2.097 40.702", "In 0.001 0.017 42.239", "In 4.008 4.013 42.228", "Ga 4.008 0.019 42.227", "Ga 0.001 4.020 42.240", "As 2.085 0.015 43.768", "As 6.086 4.017 43.769", "As 5.931 0.015 43.768", "As 1.930 4.017 43.769", "Ga 2.006 2.015 45.193", "Ga 6.009 6.023 45.188", "Ga 2.007 6.023 45.188", "Ga 6.010 2.016 45.193", "As 4.008 1.939 46.615", "As 0.001 5.946 46.608", "As 4.008 6.098 46.612", "As 0.001 2.089 46.612", "In 0.000 0.008 48.149", "In 4.007 4.018 48.152", "Ga 4.007 0.009 48.145", "Ga 0.000 4.018 48.142", "As 2.084 0.007 49.682", "As 6.092 4.016 49.682", "As 5.931 0.007 49.682", "As 1.922 4.016 49.682", "Ga 2.003 2.011 51.102", "Ga 6.011 6.018 51.103", "Ga 2.003 6.018 51.103", "Ga 6.011 2.011 51.102", "As 4.007 1.945 52.524", "As 0.000 5.953 52.525", "As 4.007 6.081 52.524", "As 0.000 2.074 52.524", "In -0.001 0.006 54.087", "In 4.006 4.013 54.086", "Ga 4.006 0.005 54.033", "Ga -0.001 4.012 54.034", "As 2.107 0.003 55.593", "As 6.114 4.010 55.593", "As 5.906 0.003 55.593", "As 1.899 4.010 55.593", "Ga 2.003 2.006 57.010", "Ga 6.010 6.014 57.010", "Ga 2.003 6.014 57.010", "Ga 6.010 2.006 57.010"]}, "run_times": ["r²SCAN relaxation in our DFT code, 7 runs (160 atoms): 259 to 587 s each on 16 vCPUs (AMD EPYC).", "search of the dopant's sites with the learned potential PET-MAD (160 atoms): 238 s on 16 vCPUs (AMD EPYC).", "r²SCAN single point in our DFT code, 11 runs (160 to 320 atoms): 217 to 490 s each on 32 vCPUs (AMD EPYC).", "HSE06 single point in our DFT code, 8 runs (160 atoms): 183 to 246 s each on 32 vCPUs (AMD EPYC).", "r²SCAN single point in our DFT code, 8 runs (160 atoms): 92 to 133 s each on 16 vCPUs (AMD EPYC).", "r²SCAN relaxation in our DFT code, 4 runs (320 atoms): 176 to 460 s each on 32 vCPUs (AMD EPYC).", "r²SCAN band edges of a bulk crystal in our DFT code, 4 runs (2 to 8 atoms): 2 to 16 s each on 16 vCPUs (AMD EPYC).", "HSE06 band edges of a bulk crystal in our DFT code, 2 runs (2 to 8 atoms): 8 to 35 s each on 16 vCPUs (AMD EPYC)."]}